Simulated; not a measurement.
{"formula": "GeO2", "space_group": "P4_2/mnm", "property": "refractive index and optical absorption", "method": {"name": "r²SCAN by independent particles, moved to HSE06's gap, without excitons, local fields, phonons or spin–orbit coupling", "program": "dft", "known_error": "In our tests on 54 crystals with direct gaps over 1.2 eV, it missed the refractive index measured below the gap by 3% on average, while Abbe numbers were about a quarter too high, and absorption near the edge was often only half the measured."}, "notes": ["The onsets share the error of HSE06's gap. In our tests on 31 oxides and halides of Zn, Cd, Ga, In, Ge, Sn or Sb, HSE06's gap was nearly always narrower than the measured one, by 0.55 eV on average.", "The remaining notes are on the crystal's structure and ground state.", "The gap in r²SCAN is typically 20 to 30% too narrow, by our tests."], "structure": {"cell": {"a": 4.411, "c": 2.87}, "sites": [["Ge", "2a", 0, 0, 0], ["O", "4f", 0.306, 0.306, 0]], "relaxed_in": "r²SCAN", "starting_structure": "a calculated one from the Materials Project"}, "values": {"refractive_index_at_long_wavelengths": 1.92, "electronic_permittivity": 3.67, "refractive_index_at_589_nm": 1.94, "refractive_index_at_589_nm_by_polarisation": {"across c": 1.91, "along c": 1.99}, "birefringence_at_long_wavelengths": 0.077, "birefringence_at_589_nm": 0.075, "abbe_number": 51, "onset_of_direct_absorption_at_1_per_μm_eV": 4.57, "onset_above_band_gap_eV": 0.83, "onset_of_direct_absorption_at_10_per_μm_eV": 6.1, "direct_absorption_at_589_nm_per_μm": 0, "efficiency_of_an_ideal_solar_cell_0.5_μm_thick_by_direct_absorption_percent": 0.0}, "measured": ["Measured: electronic permittivity 4.1 (in the basal plane).", "Measured: electronic permittivity 4.4 (along c).", "Measured: refractive index 2.05 (tetragonal, rutile).", "Measured: refractive index 1.99 (tetragonal, in the basal plane).", "Measured: refractive index 2.05 (tetragonal, argutite, at 589 nm, along c).", "Measured on GeO2 (hexagonal, P3121): size of the birefringence 0.04."], "ground_state": {"method": "r²SCAN", "program": "dft", "energy_above_hull_meV_per_atom": 0, "magnetic_order": "none"}, "notes_on_the_results": {"notes": ["Every transition is moved up by 1.22 eV, which makes the least direct gap 3.74 eV, as in HSE06. That is also its band gap.", "The transition across r²SCAN's least direct gap, at Γ, is forbidden or nearly so: its Kane energy 2|p|²/m is under 0.01 eV. The first transition at that point whose mean Kane energy is 1 eV or more lies 0.82 eV higher.", "Direct absorption that is under 1 per μm, but can still matter in a thick piece, begins at the least direct gap of 3.74 eV.", "Some polarisation reaches 1 per μm at 4.56 eV, and at 5.48 eV all of them do, a spread of 0.92 eV. By axis, it is first reached at 4.56 eV across c and 5.48 eV along c.", "Up to 11 eV, the mean ε₂, smoothed, has a peak of 4.1 at 10.2 eV.", "The remaining notes are on the crystal's structure and ground state.", "The crystal's relaxation began in space group Pnnm with 6 atoms in the primitive cell, and ended within 0.03 Å of the higher symmetry of space group P4_2/mnm."]}, "run_times": {"this_property": ["HSE06 single point (6 atoms, 200 k-points): 8 s on 16 vCPUs (AMD EPYC).", "r²SCAN single point with independent-particle optics, 2 runs (6 atoms, 300 k-points): 5 s (1 k-point for the optics, 10 empty bands) and 60 s (15 empty bands) on 4 vCPUs (Intel Xeon).", "Together these used 6.5 vCPU-minutes."]}}